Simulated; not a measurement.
{"material": "amorphous SiO₂/largely crystalline HfO₂ with an oxide layer of Pm, at 10.9×10¹⁴ cations/cm²", "family": "thinner and thicker dipole layers between amorphous silica and largely crystalline hafnia", "design": {"dopant": "Pm", "codopant": null, "share": 50, "cations": 12}, "added_cations_1e14_per_cm2": {"Pm": 10.88}, "method": "Learned potentials made this structure. NEP89 quenched the two films, and PET-MAD relaxed them, and then, with every mass set to 25 u, melted the middle of the stack at 5000 K, held it at 3200 K for 4.5 ps, cooled it to 1400 K in 9 ps and then to 100 K, and relaxed it. r²SCAN in our DFT code at 500 eV (PAW, Γ point, dipole correction) then relaxed it for up to 12 steps, towards 0.12 eV/Å. Atoms tagged 0 stayed where the potentials put them, and those tagged 2 moved as one body. The undoped stacks' and crystalline oxides' values were calculated beforehand in our DFT code, with the same PAW files. A threshold shift is the vacuum step of a blank, which is the same stack with a layer of HfO₂, less this stack's. The learned potential is poor for open 4f shells, so it melted La in place of Pm, and only the DFT relaxation tells the two apart. There Pm is trivalent, with its 4f electrons held in the core, so their levels are left out of the gap. The blank's layer has as many cations as this one. What HSE06 adds to the blank is taken from a blank with eight. No cell was tested for whether bonds still join the silica to the hafnia.", "check_against_measurements": "At this dose the method failed its check. With La, Al and Y, mean shifts from the blank were 0.37 V off, where predicting no shift gives 0.29, though the three came out in the measured order. From the stack with no layer, which wasn't the check's zero, they were 0.20 V off. The measured values were interpolated or scaled from other doses, and the other elements and quantities are unchecked at this one. No measured shift was compared for Pm.", "limits": "There is no silicon channel, gate metal or fixed charge, and the layer was put at the interface by hand. The potentials have no explicit long-range electrostatics. PET-MAD's energies favour large dipoles more than r²SCAN's do, so it probably exaggerates differences between layers. The slab's free faces can set its gap. The melt's height is fixed by an assumed volume for each oxide, which the added thickness mostly repeats.", "note": "This is one small glass. Its step scatters from glass to glass by 0.6 to 1.2 V, depending on the layer, so only the mean of many is a prediction. A state's shares are as our DFT code divides it among the atoms, and another division would give other shares.", "caution": "Some of these results are doubtful; see the notes after them.", "zero_of_the_shifts": "The blank only adds HfO₂ to HfO₂, which should shift nothing, yet its vacuum step lies 0.41 ± 0.05 V from that of the stack with no layer, for an unknown cause. So the zero of these shifts is unsure by about that much, and those from the blank were mostly more negative than the measured ones.", "threshold_shift_of_all_cells_V": {"mean": -0.833, "standard_error": 0.078, "cells": 128, "mean_from_the_stack_with_no_layer": -0.423}, "r2SCAN": {"vacuum_step_hafnia_less_silica_eV": -0.593, "slab_gap_eV": 3.83, "highest_filled_state_shares": {"Si": 0.0, "O": 0.94, "Hf": 0.01, "Pm": 0.04}, "lowest_empty_state_shares": {"Si": 0.06, "O": 0.56, "Hf": 0.01, "Pm": 0.37}, "threshold_shift_V": -1.4, "largest_force_left_eV_per_angstrom": 0.291, "dopants": {"Pm": {"effective_coordination_number": 5.34, "oxygen_bond_angstrom": 2.362, "share_of_its_oxygens_on_Si": 0.46, "share_of_its_oxygens_on_Hf": 0.43}}, "Si_O_Si_bridges": 40, "oxygens_on_one_Si": 16, "O_O_bonds": 0}, "structure_from_the_learned_potentials": {"cell_angstrom": [10.5, 10.5, 31.0], "elements": "Si Si Si O O Si O Si O O O O O Si O Si O Si O O O Si O O Si O O O O O Si Si Si O Si Si O Si O O O O Si O Si O O O O O Si Si O O O Si Si O O O Si O O Si O O O O O O O O O O Hf O Hf Hf Hf O O Hf O O O O O O Hf Hf O Hf Hf O O Hf Hf O O Hf Hf Hf O O O Hf O Hf O Hf Hf O O O O O Hf O O Hf O O O O O O O O O O Hf O O O O O Hf O O Hf O O O Hf O O Pm O O O O Pm Pm O Pm O O O O Pm O O Pm Pm O O Pm O Pm Pm O Pm O Pm", "tags": "011111111000010101011101111100100011001111100111110000000001000010010111211122221121122112212122121221212111221211121122111121211211222121222221111111111111111111111111111111", "positions_angstrom": [[6.223, 4.49, 6.547], [7.247, 4.279, 9.473], [0.343, 10.405, 12.739], [2.795, 5.832, 11.069], [6.086, 9.745, 15.471], [9.314, 8.11, 14.118], [0.988, 4.68, 9.583], [1.083, 8.052, 16.07], [8.205, 8.111, 15.349], [4.187, 0.811, 5.897], [7.568, 8.087, 5.998], [6.368, 3.982, 8.075], [7.666, 4.291, 5.799], [3.591, 7.242, 11.276], [9.73, 7.758, 7.48], [5.588, 3.553, 12.167], [4.166, 2.169, 8.091], [5.782, 0.745, 11.607], [9.373, 4.705, 7.734], [10.314, 1.443, 12.71], [0.582, 4.758, 12.159], [1.291, 0.748, 16.258], [4.89, 8.663, 6.352], [1.288, 1.126, 17.835], [6.533, 8.176, 15.617], [7.347, 5.916, 9.914], [6.401, 7.636, 17.146], [6.852, 8.719, 10.55], [3.679, 10.112, 8.19], [10.27, 10.38, 7.207], [7.163, 10.023, 9.517], [9.988, 9.17, 8.221], [6.169, 7.696, 6.807], [6.127, 0.39, 8.372], [6.42, 7.289, 9.928], [1.211, 5.574, 10.944], [9.416, 6.224, 5.45], [9.2, 7.764, 5.945], [1.839, 10.477, 13.326], [4.0, 3.581, 12.496], [2.789, 8.448, 10.54], [5.538, 7.355, 14.676], [1.186, 8.545, 10.372], [8.571, 9.499, 8.898], [10.389, 3.931, 8.746], [5.008, 6.901, 10.573], [7.179, 0.615, 10.735], [8.854, 3.729, 9.767], [0.543, 7.054, 10.649], [9.662, 9.65, 13.666], [9.216, 4.729, 6.104], [3.746, 9.859, 6.57], [6.428, 7.874, 8.431], [5.076, 3.48, 5.942], [2.205, 9.547, 6.03], [0.645, 10.102, 5.874], [0.906, 2.618, 6.204], [0.977, 9.071, 8.841], [0.717, 1.18, 5.402], [6.282, 3.69, 10.646], [3.995, 2.358, 6.471], [5.842, 6.102, 6.509], [2.51, 2.918, 6.078], [4.596, 0.791, 8.853], [4.595, 0.99, 10.461], [0.59, 2.769, 7.824], [10.373, 3.712, 5.528], [0.4, 9.582, 11.326], [10.183, 8.895, 5.179], [5.281, 10.101, 12.569], [6.128, 2.04, 12.573], [8.813, 7.147, 12.966], [9.818, 4.672, 23.999], [8.12, 6.058, 22.102], [8.073, 4.805, 20.38], [7.805, 2.187, 16.577], [1.069, 0.537, 24.292], [6.318, 8.446, 25.389], [2.814, 3.199, 25.391], [6.318, 9.919, 24.0], [4.609, 3.32, 21.852], [9.808, 2.278, 21.748], [6.317, 1.947, 23.806], [9.918, 0.878, 20.27], [6.864, 8.572, 19.918], [4.566, 1.902, 25.764], [1.068, 1.907, 25.764], [4.552, 0.829, 22.141], [6.317, 2.18, 21.646], [9.817, 3.201, 25.392], [2.819, 9.922, 24.006], [9.868, 7.427, 21.726], [6.314, 3.198, 25.391], [2.867, 3.576, 20.009], [1.068, 7.155, 25.765], [9.821, 8.45, 25.393], [4.406, 10.102, 20.386], [2.818, 1.95, 23.806], [2.641, 8.768, 20.051], [4.567, 0.536, 24.291], [4.565, 5.784, 24.285], [8.133, 10.05, 20.494], [6.321, 7.196, 23.802], [4.495, 6.052, 22.098], [8.063, 1.903, 25.762], [1.076, 10.031, 20.606], [8.044, 3.356, 21.899], [2.832, 2.252, 21.682], [8.068, 7.153, 25.758], [1.067, 5.789, 24.288], [6.442, 7.474, 21.653], [1.064, 4.35, 25.818], [1.062, 3.369, 21.754], [1.077, 0.833, 22.19], [8.366, 10.359, 18.403], [4.566, 4.344, 25.812], [1.06, 4.753, 20.176], [1.09, 6.059, 22.072], [9.824, 1.952, 23.808], [2.818, 8.448, 25.391], [1.08, 8.624, 22.037], [0.224, 7.493, 14.744], [6.272, 0.685, 20.194], [8.064, 0.848, 22.124], [8.066, 4.345, 25.814], [4.514, 5.178, 18.382], [9.82, 9.922, 24.004], [9.826, 6.137, 20.131], [6.395, 3.551, 19.972], [6.317, 4.669, 23.999], [2.786, 7.389, 21.673], [2.756, 0.809, 20.257], [4.569, 7.151, 25.758], [2.816, 7.199, 23.804], [9.828, 7.201, 23.805], [4.642, 8.54, 21.631], [8.066, 5.784, 24.287], [9.888, 8.824, 20.106], [2.814, 4.672, 24.003], [8.067, 0.534, 24.291], [4.57, 9.592, 25.816], [8.066, 9.594, 25.817], [1.07, 9.598, 25.821], [4.607, 4.804, 20.399], [0.948, 4.345, 18.121], [4.589, 4.293, 15.84], [8.663, 5.029, 12.406], [1.834, 4.24, 15.122], [4.543, 9.592, 18.452], [3.59, 7.557, 12.832], [0.296, 7.274, 17.246], [3.9, 7.422, 18.098], [3.044, 3.18, 17.39], [6.316, 4.678, 13.062], [3.916, 9.45, 14.179], [9.13, 3.952, 14.377], [2.652, 7.651, 15.963], [6.348, 6.055, 20.232], [8.162, 8.613, 22.034], [1.821, 2.624, 13.531], [2.77, 6.142, 20.064], [9.726, 3.514, 20.023], [10.488, 5.017, 16.12], [4.1, 5.523, 14.162], [2.666, 1.267, 15.567], [8.261, 5.202, 18.21], [6.356, 4.135, 17.252], [5.044, 2.276, 17.768], [8.56, 7.584, 18.278], [9.606, 1.922, 18.144], [0.956, 9.659, 16.108], [8.518, 1.768, 14.441], [0.031, 1.63, 15.658], [6.232, 0.407, 17.559]]}, "structure_after_r2SCAN": {"cell_angstrom": [10.5, 10.5, 31.0], "elements": "Si Si Si O O Si O Si O O O O O Si O Si O Si O O O Si O O Si O O O O O Si Si Si O Si Si O Si O O O O Si O Si O O O O O Si Si O O O Si Si O O O Si O O Si O O O O O O O O O O Hf O Hf Hf Hf O O Hf O O O O O O Hf Hf O Hf Hf O O Hf Hf O O Hf Hf Hf O O O Hf O Hf O Hf Hf O O O O O Hf O O Hf O O O O O O O O O O Hf O O O O O Hf O O Hf O O O Hf O O Pm O O O O Pm Pm O Pm O O O O Pm O O Pm Pm O O Pm O Pm Pm O Pm O Pm", "tags": "011111111000010101011101111100100011001111100111110000000001000010010111211122221121122112212122121221212111221211121122111121211211222121222221111111111111111111111111111111", "positions_angstrom": [[6.223, 4.49, 6.547], [7.329, 4.265, 9.441], [0.981, 10.397, 12.821], [2.786, 5.776, 11.124], [6.577, 9.58, 15.443], [9.889, 8.139, 14.13], [1.015, 4.752, 9.482], [1.786, 7.798, 15.917], [8.808, 8.073, 15.397], [4.187, 0.811, 5.897], [7.568, 8.087, 5.998], [6.368, 3.982, 8.075], [7.666, 4.291, 5.799], [3.7, 7.114, 11.26], [9.73, 7.758, 7.48], [5.812, 3.574, 12.104], [4.166, 2.169, 8.091], [5.896, 0.767, 11.586], [9.373, 4.705, 7.734], [11.082, 1.481, 12.859], [0.445, 4.824, 12.017], [2.026, 0.467, 16.364], [4.89, 8.663, 6.352], [1.793, 0.448, 17.972], [7.092, 8.033, 15.544], [7.45, 5.898, 9.856], [6.996, 7.356, 17.017], [6.84, 8.681, 10.544], [3.679, 10.112, 8.19], [10.27, 10.38, 7.207], [7.154, 9.987, 9.501], [9.988, 9.17, 8.221], [6.169, 7.696, 6.807], [6.127, 0.39, 8.372], [6.474, 7.231, 9.908], [1.198, 5.609, 10.874], [9.416, 6.224, 5.45], [9.2, 7.764, 5.945], [2.486, 10.36, 13.377], [4.244, 3.657, 12.538], [2.955, 8.333, 10.476], [6.095, 7.253, 14.549], [1.358, 8.555, 10.339], [8.571, 9.499, 8.898], [10.389, 3.931, 8.746], [5.078, 6.722, 10.502], [7.253, 0.596, 10.69], [8.913, 3.662, 9.726], [0.625, 7.123, 10.596], [10.266, 9.711, 13.784], [9.216, 4.729, 6.104], [3.746, 9.859, 6.57], [6.428, 7.874, 8.431], [5.076, 3.48, 5.942], [2.205, 9.547, 6.03], [0.645, 10.102, 5.874], [0.906, 2.618, 6.204], [0.977, 9.071, 8.841], [0.717, 1.18, 5.402], [6.328, 3.641, 10.552], [3.995, 2.358, 6.471], [5.842, 6.102, 6.509], [2.51, 2.918, 6.078], [4.596, 0.791, 8.853], [4.648, 0.97, 10.474], [0.59, 2.769, 7.824], [10.373, 3.712, 5.528], [0.821, 9.668, 11.384], [10.183, 8.895, 5.179], [5.472, 10.132, 12.589], [6.264, 2.058, 12.532], [9.239, 7.29, 12.979], [10.619, 4.559, 23.704], [8.907, 5.917, 21.82], [8.882, 4.643, 20.137], [8.503, 2.029, 16.517], [1.87, 0.424, 23.997], [7.119, 8.332, 25.094], [3.615, 3.086, 25.096], [7.119, 9.806, 23.705], [5.417, 3.177, 21.567], [10.596, 2.129, 21.476], [7.118, 1.834, 23.512], [10.618, 0.706, 20.043], [7.669, 8.374, 19.652], [5.367, 1.789, 25.469], [1.868, 1.794, 25.469], [5.356, 0.693, 21.855], [7.11, 2.03, 21.357], [10.618, 3.088, 25.097], [3.62, 9.809, 23.711], [10.667, 7.318, 21.41], [7.115, 3.084, 25.096], [3.659, 3.446, 19.75], [1.869, 7.042, 25.47], [10.622, 8.337, 25.098], [5.192, 9.948, 20.094], [3.619, 1.836, 23.511], [3.448, 8.616, 19.702], [5.368, 0.422, 23.996], [5.366, 5.671, 23.99], [8.905, 9.887, 20.236], [7.122, 7.082, 23.507], [5.309, 5.916, 21.798], [8.864, 1.789, 25.468], [1.856, 9.944, 20.148], [8.831, 3.231, 21.647], [3.627, 2.099, 21.394], [8.869, 7.039, 25.463], [1.868, 5.676, 23.994], [7.231, 7.302, 21.369], [1.864, 4.236, 25.523], [1.844, 3.237, 21.484], [1.874, 0.696, 21.845], [9.054, 10.216, 18.142], [5.367, 4.23, 25.518], [1.852, 4.601, 19.936], [1.884, 5.936, 21.774], [10.624, 1.838, 23.513], [3.619, 8.335, 25.096], [1.866, 8.513, 21.638], [0.831, 7.452, 14.597], [7.051, 0.524, 19.901], [8.826, 0.718, 21.852], [8.867, 4.232, 25.519], [5.285, 5.029, 18.125], [10.621, 9.809, 23.71], [10.579, 5.97, 19.852], [7.222, 3.394, 19.669], [7.118, 4.556, 23.704], [3.557, 7.283, 21.368], [3.586, 0.678, 19.965], [5.37, 7.037, 25.463], [3.617, 7.086, 23.51], [10.629, 7.088, 23.51], [5.431, 8.385, 21.327], [8.867, 5.671, 23.992], [10.62, 8.661, 19.764], [3.615, 4.558, 23.708], [8.868, 0.421, 23.996], [5.371, 9.479, 25.521], [8.867, 9.481, 25.522], [1.871, 9.484, 25.526], [5.406, 4.652, 20.133], [1.729, 4.117, 17.918], [5.364, 4.153, 15.644], [8.862, 5.174, 12.707], [2.49, 4.116, 15.064], [5.374, 9.415, 18.186], [3.903, 7.429, 12.813], [0.89, 7.123, 17.072], [4.659, 7.265, 17.915], [3.873, 3.243, 17.141], [6.577, 4.728, 12.916], [4.454, 9.176, 14.186], [9.505, 3.988, 14.543], [3.305, 7.183, 15.858], [7.172, 5.888, 19.922], [8.95, 8.475, 21.775], [2.648, 2.358, 13.702], [3.567, 6.014, 19.772], [10.491, 3.331, 19.738], [11.077, 4.912, 16.191], [4.523, 5.471, 14.173], [3.328, 1.225, 15.749], [9.117, 5.067, 17.777], [7.107, 3.954, 17.074], [5.774, 2.173, 17.576], [9.169, 7.425, 18.058], [10.283, 1.676, 17.993], [2.064, 9.393, 15.902], [9.362, 1.756, 14.481], [0.737, 1.349, 15.787], [6.951, 0.34, 17.375]]}, "notes_on_the_results": {"known_limit": "Where our DFT code holds a lanthanide's 4f shell in the core, it uses pslibrary's PAW files with an added f projector. That projector was set by agreement with VASP, so a repeat in VASP isn't wholly independent. "}, "run_times": ["melt and quench of 2 cells with the learned potential PET-MAD, 64 runs (174 atoms): 4,081 to 6,000 s each on 4 vCPUs (AMD EPYC).", "r²SCAN relaxation in our DFT code, 128 runs (174 atoms): 169 to 997 s each on 16 vCPUs (AMD EPYC, Intel Xeon).", "HSE06 single point in our DFT code, 4 runs (174 atoms): 548 to 1,548 s each on 16 vCPUs (AMD EPYC, Intel Xeon)."]}